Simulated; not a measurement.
{"formula": "TiRh6Ge", "space_group": "P4/mmm", "property": "relaxed structure and formation energy", "method": {"name": "r²SCAN", "program": "dft", "known_error": "On alloys and other crystals with few anions or none in our tests, it missed measured formation enthalpies by 0.05 eV per atom and volumes by 1.5% on average. Its competing phases and elements may have used any of our builds. Put on one zero, their energies agreed within 0.13 meV per atom in nine of ten, but about one magnetic run in fifty ended in another state."}, "notes": ["A learned potential took the relaxation's first steps, and DFT finished it. No distortion of lower symmetry was looked for, except any that an order of spins or orbitals brings, so the crystal may be unstable against one.", "The hull is built from a list of measured and predicted phases of these elements, in the same method. Most of those were relaxed by a learned potential and then loosely by DFT, which in a few left the potential's cell as it was.", "In our tests the cohesive energies of 22 transition metals missed by 0.4 eV per atom on average, and a compound carries its elements' errors in proportion.", "The states at the Fermi level are averaged over about 0.1 eV.", "A label such as Rh1 counts that element's sites, in the structure's order.", "The formation energy is relative to ω-Ti (lower in r²SCAN than its usual form), fcc Rh and diamond Ge.", "Our list of phases has no other structure of this formula, so none was compared."], "structure": {"cell": {"a": 5.406, "c": 3.8}, "sites": [["Ti", "1a", 0, 0, 0], ["Rh", "2f", 0, 0.5, 0], ["Rh", "4k", 0.251, 0.251, 0.5], ["Ge", "1c", 0.5, 0.5, 0]], "relaxed_in": "r²SCAN", "before_relaxation": {"source": "a calculated one from the Alexandria database", "space_group": "P4/mmm", "cell": {"a": 5.47, "c": 3.821}, "sites": [["Ti", "1a", 0, 0, 0], ["Rh", "2f", 0, 0.5, 0], ["Rh", "4k", 0.2507, 0.2507, 0.5], ["Ge", "1c", 0.5, 0.5, 0]]}}, "values": {"formation_energy_eV_per_atom": -0.478, "energy_above_hull_meV_per_atom": 42, "cohesive_energy_eV_per_atom": 5.63, "band_gap_eV": 0.0, "states_at_fermi_level_per_eV_per_atom": 0.55, "unenhanced_sommerfeld_coefficient_mJ_per_K2_per_mol_of_atoms": 1.29, "density_g_per_cm3": 11.03, "volume_Å3_per_atom": 13.88, "magnetic_order": "none", "dimensions_of_bonding": 3, "is_polar": false, "nearest_neighbours_Å": {"Rh–Ge": 2.69, "Rh–Rh": 2.69, "Ti–Rh": 2.7}, "neighbours": {"Ti": "12 Rh at 2.70 Å [cuboctahedron]", "Rh1": "8 Rh at 2.70 Å, 2 Ti at 2.70 Å and 2 Ge at 2.70 Å [cuboctahedron]", "Rh2": "2 Ge at 2.69 Å, 8 Rh (2 at 2.69, 4 at 2.70 and 2 at 2.71 Å) and 2 Ti at 2.70 Å [cuboctahedron]", "Ge": "12 Rh (8 at 2.69 and 4 at 2.70 Å) [cuboctahedron]"}, "shortest_distances_of_other_pairs_Å": {"Ti–Ti": 3.8, "Ge–Ge": 3.8, "Ti–Ge": 3.82}, "lowest_mixture_of_other_formulas": [{"formula": "TiRh7", "space_group": "Fm-3m", "share_of_atoms": 0.455, "formation_energy_eV_per_atom": -0.354, "structure_is_from": "Alexandria"}, {"formula": "Rh2Ge", "space_group": "Pnma", "share_of_atoms": 0.273, "formation_energy_eV_per_atom": -0.468, "structure_is_from": "the Materials Project"}, {"formula": "Ti2Rh5Ge", "space_group": "Pbam", "share_of_atoms": 0.273, "formation_energy_eV_per_atom": -0.847, "structure_is_from": "Alexandria"}], "energy_above_that_mixture_meV_per_atom": 42}, "notes_on_the_results": {"notes": ["No lower state came from starting with parallel spins."]}, "run_times": {"relaxation_and_ground_state": ["The learned potential PET-MAD, first guess at the structure, which DFT may not use (8 atoms): 9 s on 4 vCPUs (Intel Xeon).", "r²SCAN single point, 5 runs (8 atoms): from 7 s (300 k-points, light settings) to 13 s (784 k-points) on 4 vCPUs (AMD EPYC), summing to 46 s.", "r²SCAN relaxation (8 atoms, 350 k-points, 6 steps): 18 s on 4 vCPUs (AMD EPYC).", "r²SCAN single point with band energies (8 atoms, 384 k-points, bands at 198 k-points): 17 s on 4 vCPUs (AMD EPYC).", "Together these used 6.0 vCPU-minutes."]}}